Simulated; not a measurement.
{"formula": "La2MgNi4Sn3", "space_group": "P-4m2", "property": "plasma frequency and Fermi velocity", "method": {"name": "r²SCAN", "program": "The DFT code and BoltzTraP2 26.3.1", "known_error": "In our tests on 28 metals, its plasma frequencies missed the measured ones by 13% in the median and were mostly too high, most of all in the magnets Fe and FeSn, at 1.7 and 2.6 times the measured."}, "notes": ["BoltzTraP2 interpolated the bands from 252 irreducible k-points. The sums over the Fermi surface are at 300 K, without spin–orbit coupling. The plasma frequency is Drude's, unscreened. All electrons are taken to have one mean free path λ, which isn't calculated. Correlations that make electrons heavier are left out."], "values": {"plasma_frequency_eV": 3.52, "rms_fermi_velocity_1e5_m_per_s": 3.97, "resistivity_times_mean_free_path_1e-16_ohm_m2": 16.8, "lowest_plasma_frequency_eV": 2.72, "highest_plasma_frequency_eV": 3.85, "resistivity_times_mean_free_path_along_best_axis_1e-16_ohm_m2": 13.8, "resistivity_times_mean_free_path_along_worst_axis_1e-16_ohm_m2": 30.1}, "structure": {"cell": {"a": 4.446, "c": 10.187}, "sites": [["La", "2g", 0, 0.5, 0.2622], ["Mg", "1a", 0, 0, 0], ["Ni", "1c", 0.5, 0.5, 0.5], ["Ni", "1d", 0, 0, 0.5], ["Ni", "2g", 0, 0.5, 0.8711], ["Sn", "1b", 0.5, 0.5, 0], ["Sn", "2g", 0, 0.5, 0.6245]], "relaxed_in": "r²SCAN", "starting_structure": "a calculated one from the Alexandria database"}, "ground_state": {"method": "r²SCAN", "program": "dft", "energy_above_hull_meV_per_atom": 25, "magnetic_order": "none"}, "notes_on_the_results": {"notes": ["The plasma frequency is 3.85 eV in the ab plane and 2.72 along c, with a root mean square of 3.52. On their own k-mesh, these sums have 0.60 states per eV and atom at the Fermi level.", "The resistivity times λ is 13.8 × 10⁻¹⁶ Ω m² in the ab plane and 30.1 along c, with a harmonic mean of 16.8."]}, "run_times": {"this_property": ["r²SCAN single point with band energies (10 atoms, 256 k-points, bands at 50 k-points): 30 s on 4 vCPUs (AMD EPYC).", "r²SCAN single point with band energies, 4 runs (10 atoms, 256 k-points): from 16 s (bands at 115 k-points) to 38 s (bands at 320 k-points) on 16 vCPUs (AMD EPYC), summing to 1.8 min.", "BoltzTraP2, band interpolation and Boltzmann transport, 3 runs (10 atoms, 8 bands): from 3 s (50 irreducible k-points) to 3 s (252 irreducible k-points) on 4 vCPUs (Intel Xeon), summing to 9 s.", "Together these used 32 vCPU-minutes."]}}